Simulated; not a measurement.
{"formula": "YAlS3", "space_group": "Pnma", "property": "Bader charges", "method": {"name": "r²SCAN, with Bader's analysis of the density", "program": "our DFT code", "known_error": "In our tests on over 100 crystals, our DFT code's and VASP's mean charges of an element differed by 0.01 e in the median, and by about 0.3 e at most, in perchlorates, where our DFT code's match a calculation with all the electrons."}, "notes": ["A Bader charge is not an oxidation state: in a salt it's usually smaller, and in an alloy it also counts how the atoms share the space.", "Our own script averages the atoms' charges, and gives any maximum of the density on a bond between two like atoms of a non-metal or metalloid to those atoms.", "The remaining notes are on the crystal's structure and ground state.", "The gap in r²SCAN is typically 20 to 30% too narrow, by our tests."], "caution": "The crystal's structure or ground state is in some doubt; see the notes after the results.", "structure": {"cell": {"a": 6.794, "b": 9.048, "c": 6.255}, "sites": [["Y", "4c", 0.1012, 0.25, 0.4641], ["Al", "4a", 0, 0, 0], ["S", "4c", 0.4713, 0.25, 0.6239], ["S", "8d", 0.1841, 0.5578, 0.6836]], "relaxed_in": "r²SCAN", "starting_structure": "a calculated one from the Alexandria database"}, "values": {"mean_charges_e": {"Y": 2.05, "Al": 2.37, "S": -1.47}, "mean_basin_volumes_Å3": {"Y": 14.2, "Al": 4.7, "S": 25.8}}, "ground_state": {"method": "r²SCAN", "program": "our DFT code", "energy_above_hull_meV_per_atom": 46, "magnetic_order": "none"}, "notes_on_the_results": {"notes": ["The remaining notes are on the crystal's structure and ground state.", "Another structure of this formula, one from Alexandria in space group Ama2, lies 8 meV per atom below the crystal."]}, "run_times": {"this_property": ["Our DFT code, r²SCAN single point with Bader charges (20 atoms, 96 k-points): 28 s on 4 vCPUs (AMD EPYC)."]}}